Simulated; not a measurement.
{"property": "core-level binding energies and their shifts (XPS)", "surface": "bare InP(110)", "species": "What this step leaves on the surface.", "step": "Dissociative adsorption, on bare InP(110): AlMe₃ monomer dissociates at its bond to Me", "equation": "AlMe₃ → AlMe₂* + Me*", "notation": "A star marks what is bound to the surface. Me is methyl. AlMe₃ arrives as a monomer. Such compounds can form dimers or chains, and the energies leave out what it takes to part those.", "molecules": ["AlMe₃, trimethylaluminium (TMA)"], "structure_from": "r²SCAN+rVV10 in our DFT code relaxed it, after a search with a learned potential. In that functional the step's energy is -1.42 eV, where a negative one is downhill. That doesn't show that the step occurs, and the product may have lower forms.", "series": ["Core levels after a step on several surfaces: AlMe₃ monomer dissociates at its bond to Me, changing the surface", "Core levels after a step on bare InP(110): MMe₃ dissociates at its bond to Me, changing the central atom M"], "slab": "The slab was cut from the bulk crystal, with 5 atomic layers and a bare, relaxed back. The lowest 2 are held. Here its cell has 30 In, 30 P, Al, 3 C and 9 H in all, on 1.47 nm², which makes 0.68 of the added species per nm².", "definition": "A binding energy is the energy that takes one electron out of that atom's core shell, with the other electrons relaxed and the nuclei held, as in the main line of an X-ray photoelectron spectrum (XPS). It counts from the clean face's vacuum level, with the substrate's own lines held where they are on the clean face, as spectra are aligned in practice. A measured spectrum counts from the sample's Fermi level, and so lies several eV lower, so it's the distances between the lines here, the substrate's included, that compare with one. A shift is this line less the other, so that a positive one is a higher binding energy. Its initial-state part is the change in the depth of the shell's Kohn–Sham level without a hole, and its final-state part is the rest, which is negative where the hole is better screened. Satellites, multiplets and vibrations are left out.", "method": "Plane-wave PAW DFT in VASP 6.6.1, in r²SCAN, HSE06 and PBEsol, all on that one structure, with a cutoff of 450 eV, real-space projectors, Gaussian smearing of 0.05 eV, a shifted 2×2 mesh, and the Coulomb kernel cut off across the vacuum. The PAW files are In_d, P_GW, Al_GW, C and H. Each energy is the difference of two self-consistent total energies, with and without the hole (ΔSCF). The hole is spherical and has no spin, and the rest of the core is frozen. The runs have no spin. The electron leaves the slab. Our own classical correction turns the thin slab, with a hole in every cell, into a thick solid with one hole. It treats the hole as a charge in a layered dielectric (after Komsa and Pasquarello, Phys. Rev. Lett. 110, 095505, 2013), whose permittivity is the slab's own answer to a field in r²SCAN. With a hole the bands' fillings are held, with few or no empty bands, so VASP's warnings of too few bands and of their order are expected. The energy is minimised until a step gains under 3 meV, or for at most 16 steps (twice, if those still gain over 30), in PBEsol from the ground state's orbitals, and then in each other functional from the last one's. That aims at the state which grows out of the ground state, though where the hole pulls an empty level down, electrons can drift into it. HSE06 took one point of that mesh, plus r²SCAN's change from there to the whole mesh. Charges are Bader's, from critic2, and count the hole's own. They're only a rough guide to a shift, since a hole makes its atom's basin swell, and the border between two atoms of one element moves easily. So a species' gain of Bader electrons overstates what the hole draws from the slab, most of all where its atom is bonded to the surface. A bond here is a distance within about 0.4 Å of the sum of two covalent radii. For H that is 0.3 Å, so a line's fragment may be named without an H that bridges to the surface.", "scale": "The calculation gives only differences, so each functional is made to match one measured line of each element, which no shift depends on: Al 2p3/2 at 72.7 eV from the Fermi level in aluminium (as given by Preobrajenski et al., 2021), with HSE06 made to match r²SCAN on AlCl3 gas instead; C 1s at 290.84 eV in CH4 gas (as given by Wang and Chong, 2025); In 3d5/2 at 443.9 eV from the Fermi level in indium (as given by the X-Ray Data Booklet), with HSE06 made to match r²SCAN on InMe3 gas instead; P 2p3/2 at 137.04 eV in PH3 gas (our estimate from the 136.87 eV of Perry et al., 1974, on a later calibration). ", "known_errors": "Our lab check was on bare and ended faces of Si, Ge, diamond and SiC, small organic molecules on Si and Ge, and bare III–V faces. r²SCAN missed 31 measured shifts between two lines of one element in one sample by 0.12 eV on average, or 25% of their mean size (HSE06 by 0.12 eV and PBEsol by 0.14 eV), and by 0.6 at most, and had the right sign in 24 of the 25 of 0.2 eV or more. It missed 6 distances between lines of unlike elements by 0.17 eV on average, or 0.06% (HSE06 by 0.16 eV and PBEsol by 0.24 eV), and by 0.3 at most. In a change of those from one species or surface to another it missed by 0.23 eV, or 25% of the changes' mean size. That met our own marks. It had no case like this one, with such a species on this sort of substrate, so these values' errors may be larger. The scale of Al and In is set in a metallic crystal, and carries over to other materials less well. On such scales r²SCAN's binding energies of gases were off from measurements by -0.1 to +0.1 eV for Sn, -1.2 to -0.3 eV for Ti, -1.1 to -0.3 eV for Cr, +0.3 to +0.4 eV for Fe and +0.2 to +0.9 eV for Co (at most 0.3%), and no other element was tested. A distance between such a line and another element's has that error too, and shifts between like compounds should be surer. On the molecules by which we chose the PAW files, r²SCAN's shifts differed on average from those of all-electron PySCF, whose whole core relaxes, by 0.15 eV for Al (6%; 6 molecules; 0.09 eV in the final-state part alone), 0.05 eV for C (1%; 10 molecules; 0.03 eV in the final-state part alone), 0.04 eV for In (2%; 3 molecules; 0.08 eV in the final-state part alone) and 0.25 eV for P (7%; 6 molecules; 0.10 eV in the final-state part alone). In tests on a few insulators and semiconductors, a line moved by 0.03 eV on average and 0.16 at most with the holes twice as far apart, at the same coverage (21 holes, in PBEsol); by 0.03 eV on average and 0.10 at most with a thicker slab (9 holes, in PBEsol); by 0.01 eV on average and 0.08 at most with a finer k-mesh (15 holes, in PBEsol); by 0.03 eV on average and 0.13 at most with a cutoff of 600 eV and exact projectors (9 holes, in r²SCAN). Between our thin slabs of one compound, the distance of the substrate's own lines from each other varies by up to about 0.4 eV (0.7 in SrTiO₃). No shift of a surface species from a free molecule was checked against measurements, and such a one also has the error of the face's vacuum level. The lines are for this coverage, and include the field of the species in the other cells. In three PBEsol tests outside metals, a quarter of the coverage moved a line by 0.14 to 0.37 eV, or 14 to 27% of the species' change to the vacuum level. A line also depends on its structure: bonds 0.02 Å shorter moved one molecule's Hf 4f by 0.22 eV.", "substrate": {"about": "Its own lines are of a hole on one atom near the clean slab's middle, which is only 4 Å under its outermost atoms, moved by their initial-state shifts to the mean of that element's atoms there.", "binding_energy_eV": {"In 3d5/2": {"r²SCAN": 449.21, "HSE06": 449.18, "PBEsol": 449.12}, "P 2p3/2": {"r²SCAN": 133.32, "HSE06": 133.34, "PBEsol": 133.51}}, "electronic_permittivity_in_the_slab's_middle_in_r²SCAN": 10.2, "change_of_the_vacuum_level_from_the_clean_face's_in_r²SCAN_eV": -0.13}, "lines": [{"line": "Al 2p3/2", "atom": "Al1", "which_is": "Al in C2H6Al, bonded to 2 C, and to 2 P of the surface", "atoms_like_it_with_itself": 1, "bond_lengths_ang": {"C": [1.95, 1.98], "surface P": [2.48, 2.59]}, "height_over_the_clean_face's_outermost_heavy_atom_ang": 1.3, "binding_energy_eV": {"r²SCAN": 77.98, "HSE06": 77.93, "PBEsol": 77.88}, "shifts": [{"from": "free AlMe3's Al bonded to 3 C", "eV": {"r²SCAN": -1.36, "HSE06": -1.38, "PBEsol": -1.44}, "initial-state_part_in_r²SCAN_eV": 1.12, "final-state_part_in_r²SCAN_eV": -2.48}], "in_r²SCAN": {"bader_charge_without_and_with_the_hole_e": [2.2, 1.84], "species'_gain_of_bader_electrons_with_the_hole": 0.87, "correction_for_the_hole's_images_already_included_eV": 2.19}}, {"line": "C 1s", "atom": "C2", "which_is": "C in CH3, bonded to 3 H, and to In of the surface", "atoms_like_it_with_itself": 1, "bond_lengths_ang": {"H": [1.09, 1.09, 1.09], "surface In": [2.17]}, "height_over_the_clean_face's_outermost_heavy_atom_ang": 1.8, "binding_energy_eV": {"r²SCAN": 287.84, "HSE06": 287.83, "PBEsol": 287.95}, "shifts": [{"from": "free AlMe3's C bonded to 3 H and Al", "eV": {"r²SCAN": -1.62, "HSE06": -1.65, "PBEsol": -1.59}, "initial-state_part_in_r²SCAN_eV": 0.66, "final-state_part_in_r²SCAN_eV": -2.28}], "in_r²SCAN": {"bader_charge_without_and_with_the_hole_e": [-0.28, -1.21], "species'_gain_of_bader_electrons_with_the_hole": 0.44, "correction_for_the_hole's_images_already_included_eV": 2.28}}, {"line": "C 1s", "atom": "C3", "which_is": "C in C2H6Al, bonded to 3 H and Al", "atoms_like_it_with_itself": 1, "bond_lengths_ang": {"H": [1.09, 1.09, 1.09], "Al": [1.95]}, "height_over_the_clean_face's_outermost_heavy_atom_ang": 2.9, "binding_energy_eV": {"r²SCAN": 288.27, "HSE06": 288.27, "PBEsol": 288.35}, "shifts": [{"from": "free AlMe3's C bonded to 3 H and Al", "eV": {"r²SCAN": -1.18, "HSE06": -1.21, "PBEsol": -1.19}, "initial-state_part_in_r²SCAN_eV": 0.41, "final-state_part_in_r²SCAN_eV": -1.59}], "in_r²SCAN": {"bader_charge_without_and_with_the_hole_e": [-0.67, -1.35], "species'_gain_of_bader_electrons_with_the_hole": 0.2, "correction_for_the_hole's_images_already_included_eV": 2.54}}, {"line": "C 1s", "atom": "C4", "which_is": "C in C2H6Al, bonded to 3 H and Al", "atoms_like_it_with_itself": 1, "bond_lengths_ang": {"H": [1.09, 1.1, 1.1], "Al": [1.98]}, "height_over_the_clean_face's_outermost_heavy_atom_ang": 1.5, "binding_energy_eV": {"r²SCAN": 288.54, "HSE06": 288.54, "PBEsol": 288.54}, "shifts": [{"from": "free AlMe3's C bonded to 3 H and Al", "eV": {"r²SCAN": -0.91, "HSE06": -0.94, "PBEsol": -1.0}, "initial-state_part_in_r²SCAN_eV": 1.14, "final-state_part_in_r²SCAN_eV": -2.05}], "in_r²SCAN": {"bader_charge_without_and_with_the_hole_e": [-0.64, -1.39], "species'_gain_of_bader_electrons_with_the_hole": 0.21, "correction_for_the_hole's_images_already_included_eV": 2.26}}, {"line": "In 3d5/2", "atom": "In5", "which_is": "surface In bonded to 3 P, and to C of the species", "atoms_like_it_with_itself": 1, "bond_lengths_ang": {"P": [2.6, 2.62, 2.72], "species C": [2.17]}, "height_over_the_clean_face's_outermost_heavy_atom_ang": 0.0, "binding_energy_eV": {"r²SCAN": 448.9, "HSE06": 448.87, "PBEsol": 448.85}, "shifts": [{"from": "the substrate's own line", "eV": {"r²SCAN": -0.31, "HSE06": -0.31, "PBEsol": -0.27}, "initial-state_part_in_r²SCAN_eV": -0.6, "final-state_part_in_r²SCAN_eV": 0.29}], "in_r²SCAN": {"bader_charge_without_and_with_the_hole_e": [1.03, 1.2], "correction_for_the_hole's_images_already_included_eV": 2.07}}, {"line": "P 2p3/2", "atom": "P6", "which_is": "surface P bonded to 3 In, and to Al of the species", "atoms_like_it_with_itself": 2, "bond_lengths_ang": {"In": [2.5, 2.56, 2.72], "species Al": [2.48]}, "height_over_the_clean_face's_outermost_heavy_atom_ang": -0.1, "binding_energy_eV": {"r²SCAN": 133.29, "HSE06": 133.31, "PBEsol": 133.47}, "shifts": [{"from": "the substrate's own line", "eV": {"r²SCAN": -0.03, "HSE06": -0.03, "PBEsol": -0.04}, "initial-state_part_in_r²SCAN_eV": -0.22, "final-state_part_in_r²SCAN_eV": 0.19}], "in_r²SCAN": {"bader_charge_without_and_with_the_hole_e": [-1.18, -1.09], "range_of_the_like_atoms'_initial-state_shifts_from_this_one_eV": [0.0, 0.25], "correction_for_the_hole's_images_already_included_eV": 2.04}}], "agreement_of_the_functionals": {"shifts_whose_sign_they_agree_on": 5, "shifts_whose_sign_they_disagree_on": 0, "other_shifts_within_0.1_eV_of_zero_in_one_or_more": 1, "their_mean_span": "0.05 eV, or 6% of the shifts' mean size"}, "clean_face's_top_atoms'_binding_energies_in_r²SCAN_eV": ["P bonded to 3 In, 0.0 Å deep: 133.15", "In bonded to 3 P, 0.7 Å deep: 449.51"], "structure": {"about": "In Å, with z along the outward normal. The atoms with lines are numbered, and the rest of the species and the slab's nearest atoms follow.", "cell_ang": [[12.486, 0.0, 0.0], [0.0, 11.772, 0.0], [0.0, 0.0, 23.0]], "atoms": ["Al1 0.00 0.00 0.00", "C2 3.93 -3.44 0.41", "C3 -0.07 -1.17 1.56", "C4 -0.08 1.97 0.14", "In5 4.14 -2.21 -1.36", "P6 1.86 -0.74 -1.47", "H -0.98 2.31 -0.40", "H 0.84 2.38 -0.31", "H -0.14 2.36 1.15", "H 4.68 -4.24 0.39", "H 2.94 -3.89 0.43", "H 4.09 -2.82 1.29", "H 0.83 -1.05 2.18", "H -0.93 -0.94 2.19", "H -0.13 -2.23 1.30", "In -0.07 4.06 -1.94", "In -0.05 -2.15 -2.26", "In 1.97 0.67 -3.60", "P -1.98 -0.75 -1.49", "P 6.14 -0.56 -1.28", "P 4.09 -3.62 -3.56", "P 6.18 -6.49 -1.36", "P 2.03 5.30 -1.36", "P -2.18 5.30 -1.36", "P -0.06 2.20 -3.67"]}, "run_times": ["the ground state of a slab in VASP, in PBEsol and then r²SCAN, with its answer to a field (73 atoms): 882 s on 16 vCPUs (Intel Xeon).", "the ground state of a slab in VASP, in PBEsol and then r²SCAN and then HSE06 (73 atoms): 1,325 s on 16 vCPUs (Intel Xeon).", "a core hole of a slab in VASP, in PBEsol and then r²SCAN, 6 runs (73 atoms): 344 to 615 s each on 16 vCPUs (AMD EPYC, Intel Xeon).", "a core hole of a slab in VASP, in PBEsol and then r²SCAN and then HSE06, 6 runs (73 atoms): 648 to 1,345 s each on 16 vCPUs (AMD EPYC, Intel Xeon)."]}